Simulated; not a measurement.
{"series": "the step H in the O vacancy + H on a nearby anion → the vacancy + H₂, in a cell of charge +2, at the O vacancy of amorphous Al₂O₃ in a stack of amorphous ZrO₂ on amorphous Al₂O₃, by its depth at interface 1, amorphous ZrO₂ under amorphous Al₂O₃", "what_changes": "its depth, and with it the local bonds and strain, which differ from site to site", "about": "These values are gathered from the members' own records, and the series may have further members that aren't given here. A pair of members is compared in the methods that have both. The methods disagree on it if two put it in opposite orders, each by more than any stated margin, and it's otherwise too close to tell if one is within that margin. Signs are counted likewise. A percentage is null where the mean size is within the margin. Agreement between methods doesn't show that they're right.", "quantities": [{"quantity": "the barrier from the start, in eV", "methods_and_checks": ["Plane-wave PAW DFT, with waves that fade out about a cutoff of 510 eV and end at 561, the one k-point (¼, ¼, ¼) and 0.01 eV of Gaussian smearing. A learned potential proposed each route, and r²SCAN and HSE06 each relaxed its ends and its elastic band, unless a member's note says otherwise. The other hybrids are single points on HSE06's path, and the other functionals on r²SCAN's. Each member has its own lowest route, so the partner atoms can differ, as well as what the series changes. A route has a start and an end. Each is this route's own local minimum, with the reactants or the products side by side, and their lowest form can lie well under it. Against 10 measured activation energies of H₂'s reaction with dangling bonds and of the H's loss, with zero-point terms, HSE06 was 0.35 eV off on average (16% of their size). That missed our marks, but beat predicting no change between like cases. The others' mean misses were: HISS 0.36 eV (17%), r²SCAN 0.39 eV (18%). At the Si and Ge of a channel, its barriers counted from H₂ in the gas were on average 0.33 eV too low (21%), and its energies to free an H atom 0.48 eV too high (18%). Some of the measured barriers count from H₂ dissolved in the oxide, which could move that first error by 0.1 eV (6%) either way. Those are all in Si, SiGe, SiC or SiO₂, and no other material's, passivant's or step's energy was checked."], "members": [{"member": "at a depth of 0.1 Å (O247, which was bonded to two Al and one Zr)", "HSE06": 1.24, "HISS": 1.35, "r²SCAN": 1.19}, {"member": "at a depth of 0.9 Å (O201, which was bonded to two Al and one Zr)", "note": "In HSE06 the program warned that an end may lie above its minimum, which would make the barrier from it too low. In HSE06 an atom over 5 Å away moves by over 0.4 Å between the ends, so the energies may include a change in the stack itself. In r²SCAN another route's end, with the products placed otherwise, lies 0.07 eV under this one's, so the barrier from there is that much higher. The two paths differ in whether O86–Al161, O88–Al124, O96–Al146, O100–Al172, Zr2–O100 and O115–Al126 change, so some of the functionals' spread may come from that.", "HSE06": 0.81, "HISS": 0.92, "r²SCAN": 0.81}, {"member": "at a depth of 1.9 Å (O228, which was bonded to three Al)", "note": "In HSE06 and r²SCAN the program warned that an end may lie above its minimum, which would make the barrier from it too low. In r²SCAN another route's start, with the reactants placed otherwise, lies 0.92 eV under this one's, so the barrier from there is that much higher. In r²SCAN another route's end, with the products placed otherwise, lies 0.72 eV under this one's, so the barrier from there is that much higher.", "HSE06": 0.22, "HISS": 0.3, "r²SCAN": 0.15}, {"member": "at a depth of 5.2 Å (O186, which was bonded to three Al)", "note": "In HSE06 O224 has left its own site at the end, and lies 0.3 Å from the vacancy's. So the vacancy has moved, and the energies that use the end include that move. In r²SCAN the end reacted as it relaxed, so it was relaxed again with Al164–H251, Al157–H251 and Al149–H251 held apart, at about a learned potential's distance. It is no minimum, and energies that count from it depend on that distance. The two paths differ in whether O60–Al151, Al137–O224, Al157–H251, Al164–O174, O60–Al137, Al135–O174, Al161–O173 and Al164–O224 change, so some of the functionals' spread may come from that. HSE06's end relaxed to another structure than r²SCAN's, with an atom over 0.7 Å away, so their reaction energies and the barriers from there can't be compared."}]}, {"quantity": "the reverse barrier, in eV", "methods_and_checks": ["Plane-wave PAW DFT, with waves that fade out about a cutoff of 510 eV and end at 561, the one k-point (¼, ¼, ¼) and 0.01 eV of Gaussian smearing. A learned potential proposed each route, and r²SCAN and HSE06 each relaxed its ends and its elastic band, unless a member's note says otherwise. The other hybrids are single points on HSE06's path, and the other functionals on r²SCAN's. Each member has its own lowest route, so the partner atoms can differ, as well as what the series changes. A route has a start and an end. Each is this route's own local minimum, with the reactants or the products side by side, and their lowest form can lie well under it. Against 10 measured activation energies of H₂'s reaction with dangling bonds and of the H's loss, with zero-point terms, HSE06 was 0.35 eV off on average (16% of their size). That missed our marks, but beat predicting no change between like cases. The others' mean misses were: HISS 0.36 eV (17%), r²SCAN 0.39 eV (18%). At the Si and Ge of a channel, its barriers counted from H₂ in the gas were on average 0.33 eV too low (21%), and its energies to free an H atom 0.48 eV too high (18%). Some of the measured barriers count from H₂ dissolved in the oxide, which could move that first error by 0.1 eV (6%) either way. Those are all in Si, SiGe, SiC or SiO₂, and no other material's, passivant's or step's energy was checked."], "members": [{"member": "at a depth of 0.1 Å (O247, which was bonded to two Al and one Zr)", "HSE06": 0.34, "HISS": 0.44, "r²SCAN": 0.32}, {"member": "at a depth of 0.9 Å (O201, which was bonded to two Al and one Zr)", "note": "In HSE06 the program warned that an end may lie above its minimum, which would make the barrier from it too low. In HSE06 an atom over 5 Å away moves by over 0.4 Å between the ends, so the energies may include a change in the stack itself. In r²SCAN another route's end, with the products placed otherwise, lies 0.07 eV under this one's, so the barrier from there is that much higher. The two paths differ in whether O86–Al161, O88–Al124, O96–Al146, O100–Al172, Zr2–O100 and O115–Al126 change, so some of the functionals' spread may come from that.", "HSE06": 0.74, "HISS": 0.93, "r²SCAN": 0.63}, {"member": "at a depth of 1.9 Å (O228, which was bonded to three Al)", "note": "In HSE06 and r²SCAN the program warned that an end may lie above its minimum, which would make the barrier from it too low. In r²SCAN another route's start, with the reactants placed otherwise, lies 0.92 eV under this one's, so the barrier from there is that much higher. In r²SCAN another route's end, with the products placed otherwise, lies 0.72 eV under this one's, so the barrier from there is that much higher.", "HSE06": 0.09, "HISS": 0.13, "r²SCAN": 0.08}, {"member": "at a depth of 5.2 Å (O186, which was bonded to three Al)", "note": "The two functionals' paths differ, so only the values on HSE06's are given here. In HSE06 O224 has left its own site at the end, and lies 0.3 Å from the vacancy's. So the vacancy has moved, and the energies that use the end include that move. In r²SCAN the end reacted as it relaxed, so it was relaxed again with Al164–H251, Al157–H251 and Al149–H251 held apart, at about a learned potential's distance. It is no minimum, and energies that count from it depend on that distance. The two paths differ in whether O60–Al151, Al137–O224, Al157–H251, Al164–O174, O60–Al137, Al135–O174, Al161–O173 and Al164–O224 change, so some of the functionals' spread may come from that. HSE06's end relaxed to another structure than r²SCAN's, with an atom over 0.7 Å away, so their reaction energies and the barriers from there can't be compared.", "HSE06": 2.89, "HISS": 3.1}], "agreement": {"margin": 0.05, "all methods": {"on_each_member's_sign": {"agree": 4, "disagree": 0}, "on_each_pair's_order": {"agree": 6, "disagree": 0}}, "HISS against HSE06": {"on_each_member's_sign": {"agree": 4, "disagree": 0}, "on_each_pair's_order": {"agree": 6, "disagree": 0}, "mean_difference": 0.135, "mean_absolute_difference_as_percent_of_the_mean_size": 13.3, "mean_absolute_difference_in_changes_between_members_as_percent_of_their_mean_size": 6.8}, "r²SCAN against HSE06": {"on_each_member's_sign": {"agree": 3, "disagree": 0}, "on_each_pair's_order": {"agree": 3, "disagree": 0}, "mean_difference": -0.0467, "mean_absolute_difference_as_percent_of_the_mean_size": 12.0, "mean_absolute_difference_in_changes_between_members_as_percent_of_their_mean_size": 15.4}}}, {"quantity": "the reaction energy, in eV", "methods_and_checks": ["Plane-wave PAW DFT, with waves that fade out about a cutoff of 510 eV and end at 561, the one k-point (¼, ¼, ¼) and 0.01 eV of Gaussian smearing. A learned potential proposed each route, and r²SCAN and HSE06 each relaxed its ends and its elastic band, unless a member's note says otherwise. The other hybrids are single points on HSE06's path, and the other functionals on r²SCAN's. Each member has its own lowest route, so the partner atoms can differ, as well as what the series changes. A route has a start and an end. Each is this route's own local minimum, with the reactants or the products side by side, and their lowest form can lie well under it. Against 10 measured activation energies of H₂'s reaction with dangling bonds and of the H's loss, with zero-point terms, HSE06 was 0.35 eV off on average (16% of their size). That missed our marks, but beat predicting no change between like cases. The others' mean misses were: HISS 0.36 eV (17%), r²SCAN 0.39 eV (18%). At the Si and Ge of a channel, its barriers counted from H₂ in the gas were on average 0.33 eV too low (21%), and its energies to free an H atom 0.48 eV too high (18%). Some of the measured barriers count from H₂ dissolved in the oxide, which could move that first error by 0.1 eV (6%) either way. Those are all in Si, SiGe, SiC or SiO₂, and no other material's, passivant's or step's energy was checked."], "members": [{"member": "at a depth of 0.1 Å (O247, which was bonded to two Al and one Zr)", "HSE06": 0.9, "HISS": 0.9, "r²SCAN": 0.87}, {"member": "at a depth of 0.9 Å (O201, which was bonded to two Al and one Zr)", "note": "In HSE06 the program warned that an end may lie above its minimum, which would make the barrier from it too low. In HSE06 an atom over 5 Å away moves by over 0.4 Å between the ends, so the energies may include a change in the stack itself. In r²SCAN another route's end, with the products placed otherwise, lies 0.07 eV under this one's, so the barrier from there is that much higher. The two paths differ in whether O86–Al161, O88–Al124, O96–Al146, O100–Al172, Zr2–O100 and O115–Al126 change, so some of the functionals' spread may come from that.", "HSE06": 0.07, "HISS": -0.01, "r²SCAN": 0.18}, {"member": "at a depth of 1.9 Å (O228, which was bonded to three Al)", "note": "In HSE06 and r²SCAN the program warned that an end may lie above its minimum, which would make the barrier from it too low. In r²SCAN another route's start, with the reactants placed otherwise, lies 0.92 eV under this one's, so the barrier from there is that much higher. In r²SCAN another route's end, with the products placed otherwise, lies 0.72 eV under this one's, so the barrier from there is that much higher.", "HSE06": 0.13, "HISS": 0.17, "r²SCAN": 0.07}, {"member": "at a depth of 5.2 Å (O186, which was bonded to three Al)", "note": "The two functionals' paths differ, so only the values on HSE06's are given here. In HSE06 O224 has left its own site at the end, and lies 0.3 Å from the vacancy's. So the vacancy has moved, and the energies that use the end include that move. In r²SCAN the end reacted as it relaxed, so it was relaxed again with Al164–H251, Al157–H251 and Al149–H251 held apart, at about a learned potential's distance. It is no minimum, and energies that count from it depend on that distance. The two paths differ in whether O60–Al151, Al137–O224, Al157–H251, Al164–O174, O60–Al137, Al135–O174, Al161–O173 and Al164–O224 change, so some of the functionals' spread may come from that. HSE06's end relaxed to another structure than r²SCAN's, with an atom over 0.7 Å away, so their reaction energies and the barriers from there can't be compared.", "HISS": -2.0}]}]}